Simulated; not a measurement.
{"formula": "Sr8PtSi2O14", "space_group": "C2", "property": "surface energy and band edges", "of": {"face": "(0 0 1)", "termination": "SrO, with O at 0.78 Å beneath it as cut"}, "method": {"name": "r²SCAN on a slab, with HSE06 for the band edges that are marked so", "program": "dft", "known_error": "In our tests on ten faces, ionisation energies were on average 0.4 eV off in HSE06 and 0.8 in r²SCAN, and up to 1.1 and 1.7 too low (MgO), and seven faces' affinities 0.3 and 0.4 eV off on average, and up to 0.9 and 1.2; the surface energy is untested."}, "notes": ["The band edges are the crystal's own, and leave out the face's states in the gap.", "The cut breaks 29.5 Sr–O (2.49 to 3.15 Å) bonds per nm², for the two new faces together.", "The slab is bare and stoichiometric. A learned potential (PET-OMat) chose its cut and starting positions, from which r²SCAN relaxed it, with its middle held. A reconstruction may have been missed.", "The values leave out spin–orbit coupling.", "The remaining notes are on the crystal's structure and ground state.", "In our tests on compounds of Rh, Ir, Pd, Pt or Au with oxygen or a halogen, the gap in r²SCAN was typically 30 to 50% narrower than HSE06's, which may itself be too wide."], "caution": "Some of these results are doubtful; see the notes after them.", "values": {"surface_energy_J_per_m2": 1.32, "ionisation_energy_eV": 3.59, "electron_affinity_eV": 0.87, "ionisation_energy_hse06_eV": 4.38, "electron_affinity_hse06_eV": 0.35, "gap_at_face_eV": 1.59, "empty_surface_states_below_conduction_bottom_eV": 1.13, "tensile_surface_stress_averaged_over_directions_N_per_m": 0.1, "outer_atoms_move_out_from_slab_middle_A": {"Sr": -0.32, "O": -0.09}}, "structure": {"cell": {"a": 18.93, "b": 5.729, "c": 7.183, "beta": 110.54}, "sites": [["Sr", "4c", 0.0225, 0, 0.8007], ["Sr", "4c", 0.0924, 0.4808, 0.4596], ["Sr", "4c", 0.167, 0.5014, 0.9956], ["Sr", "4c", 0.1852, 0.9958, 0.292], ["Pt", "2a", 0, 0.5003, 0], ["Si", "4c", 0.1712, 0.9787, 0.7063], ["O", "4c", 0.0383, 0.5033, 0.7598], ["O", "4c", 0.0802, 0.261, 0.1414], ["O", "4c", 0.0799, 0.7381, 0.1406], ["O", "4c", 0.0874, 0.0205, 0.541], ["O", "4c", 0.1737, 0.0283, 0.9315], ["O", "4c", 0.1974, 0.7086, 0.6965], ["O", "4c", 0.2302, 0.1551, 0.6565]], "relaxed_in": "r²SCAN", "starting_structure": "a calculated one from the Materials Project", "slab": {"atoms": 75, "thickness_A": 20.2, "surface_cell": {"a": 5.73, "b": 9.89, "gamma": 73.2}}}, "ground_state": {"method": "r²SCAN", "program": "dft", "energy_above_hull_meV_per_atom": 3, "magnetic_order": "none"}, "notes_on_the_results": {"notes": ["The surface stress isn't converged with thickness: a thinner slab gives 0.4 N/m."]}, "run_times": {"this_property": ["The learned potential PET-OMat, first guess at the structure, which DFT may not use (25 atoms): 15 s on 4 vCPUs (AMD EPYC).", "The learned potential PET-OMat, screening and relaxations of candidate slabs, 4 runs (at most 128 atoms): from 3.0 min (1 face) to 9.2 min (14 faces) on 16 vCPUs, summing to 21 min.", "r²SCAN relaxation in a fixed cell, 6 runs (9 k-points, cell with vacuum): from 46 s (50 atoms, 6 steps) to 84 s (75 atoms, 7 steps) on 16 vCPUs (AMD EPYC), summing to 6.5 min.", "r²SCAN single point, 9 runs: from 16 s (25 atoms, 4×4×4 k-mesh) to 71 s (75 atoms, 16 k-points, cell with vacuum) on 16 vCPUs (AMD EPYC), summing to 6.0 min.", "r²SCAN single point, 3 runs: from 36 s (25 atoms, 32 k-points) to 67 s (50 atoms, 6 k-points, cell with vacuum) on 4 vCPUs (AMD EPYC), summing to 2.5 min.", "r²SCAN single point with band energies, 3 runs (75 atoms, cell with vacuum): from 2.3 min (8 k-points, bands at 18 k-points) to 2.7 min (12 k-points, bands at 22 k-points) on 16 vCPUs (AMD EPYC), summing to 7.4 min.", "r²SCAN single point with band energies, 2 runs (25 atoms, bands at 1 k-point): 24 s (36 k-points) and 26 s (30 k-points) on 4 vCPUs (AMD EPYC).", "HSE06 single point with band energies (25 atoms, 36 k-points, bands at 3 k-points): 78 s on 16 vCPUs (AMD EPYC).", "HSE06 single point, 3 runs (50 atoms, cell with vacuum): from 13 min (6 k-points) to 36 min (9 k-points) on 16 vCPUs (AMD EPYC), summing to 79 min.", "Together these used 33 vCPU-hours.", "These runs were for 3 cuts of its faces together."]}}